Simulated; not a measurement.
{"formula": "KIO3", "space_group": "R3m", "property": "relaxed structure and ground state", "method": {"name": "r²SCAN+D3", "program": "dft", "in_general": "The crystal is relaxed with density functional theory in a plane-wave PAW code, using r²SCAN+D3, with spin. That is r²SCAN, a meta-GGA functional, with the D3(BJ) correction for dispersion forces. DFT starts from a learned potential's guess (PET-MAD or PET-OMat) where that lies near the starting structure, and from the starting structure too where the guess goes far. A few collinear magnetic orders are tried wherever a moment survives, and the relaxation keeps the starting symmetry unless such an order lowers it. All this is at 0 K, for perfectly ordered crystals, without zero-point energy, spin–orbit coupling or a Hubbard U. D3 adds an attraction between pairs of atoms, whose strength goes by their elements and their numbers of neighbours. It is used with Becke–Johnson damping and without its three-body term. D4 has one, but its pair terms differ too, since they depend on charges and have other fitted numbers. In the binding between layers, chains or molecules, that difference outweighed the triples in about half of 38 crystals that we compared. For some elements the pairs' strength can change abruptly with the number of neighbours, which put steps of up to 75 meV per atom in the energies of their measured crystals as we scaled the cells. Such steps turned up with Cr, Mn, Fe, Co, Ni, Ge, Mo, Tc, Ru, Pd, In, Sn, W, Re, Tl and Pb, though seldom with some of them.", "caveats": ["At room temperature the crystal is triclinic, so a measurement may be of that form and not of this one."]}, "structure": {"cell": {"a": 6.204, "c": 7.818}, "sites": [["K", "3a", 0, 0, 0], ["I", "3a", 0, 0, 0.5003], ["O", "9b", 0.1489, 0.8511, 0.3894]], "relaxed_in": "r²SCAN+D3", "starting_structure": "a calculated one from the Materials Project", "before_relaxation": {"space_group": "R3m", "cell": {"a": 6.203, "c": 7.864}, "sites": [["K", "3a", 0, 0, 0], ["I", "3a", 0, 0, 0.4985], ["O", "9b", 0.1488, 0.8512, 0.3883]]}}, "values": {"volume_Å3_per_atom": 17.37, "density_g_per_cm3": 4.09, "formation_energy_eV_per_atom": -1.029, "band_gap_eV": 2.82, "least_direct_gap_eV": 2.82, "magnetic_order": "none"}, "notes_on_the_results": {"notes": ["Relaxed KIO₃: space group R3m, 5 atoms in the primitive cell, 17.37 Å³ per atom, 4.09 g/cm³", "Neighbours: K has 12 O (3 at 2.94, 6 at 3.14 and 3 at 3.44 Å) [KO₁₂ cuboctahedron]. I has 3 O at 1.82 Å [IO₃ trigonal pyramid]. O has 1 I at 1.82 Å and 4 K (1 at 2.94, 2 at 3.14 and 1 at 3.44 Å). The shortest K–I distance is 3.81 Å.", "Formation energy: −1.029 eV per atom, from bcc K (space group Im-3m), solid I₂ (space group Cmce) and O₂ molecules.", "Magnetism: no moments survive from a start with parallel spins.", "Band gap (r²SCAN+D3): 2.82 eV, direct, at the zone-boundary point k = (0, 0, 1.5). Here k is in the reciprocal axes of the conventional cell."]}, "run_times": {"this_calculation": ["r²SCAN+D3 single point, 2 runs (5 atoms): 6 s (108 k-points, spin-polarised) and 7 s (500 k-points) on 4 vCPUs (AMD EPYC).", "r²SCAN+D3 relaxation (5 atoms, 108 k-points, 6 steps): 9 s on 4 vCPUs (AMD EPYC).", "r²SCAN+D3 single point with band energies, 2 runs (5 atoms, 108 k-points): 3 s (bands at 3 k-points) and 7 s (bands at 101 k-points) on 4 vCPUs (AMD EPYC).", "s-dftd3, D3 dispersion energies at several volumes (5 atoms): 1 s on 4 vCPUs (AMD EPYC).", "Together these used 2.2 vCPU-minutes."]}}